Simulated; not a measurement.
{"formula": "Hf2Ni2Pt", "space_group": "P4/mbm", "property": "orbital make-up of the electronic states", "method": {"name": "r²SCAN, with Löwdin's projections of the states", "program": "our DFT code", "known_error": "In our tests on 61 crystals, our DFT code and VASP agreed within 0.05 eV on a centre and 1 point on a share nine times in ten, but another choice of orbitals often changes a share by 10 to 60% of itself, and typically moves a centre by 0.1 eV, or by 0.3 for an early metal's d and 0.7 for a metal's p."}, "notes": ["Our DFT code projects the states on free atoms' orbitals, made orthogonal by Löwdin's method, and our own script averages over energy, so counts and shares are approximate.", "A shell's centre is the mean energy of the middle 80% of its filled states, over all its element's atoms, and its marks are the means around their 10% and 90% points. Its count includes its share of the bonds, so a formally empty shell has one too.", "Energies are from the Fermi level, and states are counted down to −12 eV, or −17 for Hf 5d. A shell may have gaps between its marks, so its centre is a mean and needn't be a level. Weight in a distant band can pull a mark far out, and the centre too.", "Densities of states are of both spins, and are converged to about 5%, except beside narrow peaks and in dips. Those at the Fermi level are averaged over about 0.1 eV, so beside a steep edge they take in its tail.", "The rest of the states lies in shells that aren't named, such as most elements' outer s, or in no orbital, as between the atoms. Most metals' empty p shells aren't projected on, so their neighbours' counts and shares take in part of that weight.", "These states are calculated without spin–orbit coupling, which would split Hf 5d and Pt 5d."], "values": {"filled_shells": {"Hf 5d": {"electrons_per_atom": 3.1, "centre_eV": -2.79, "lower_mark_eV": -5.2, "upper_mark_eV": -0.3}, "Ni 3d": {"electrons_per_atom": 8.8, "centre_eV": -2.32, "lower_mark_eV": -3.8, "upper_mark_eV": -1.1}, "Pt 5d": {"electrons_per_atom": 8.9, "centre_eV": -3.58, "lower_mark_eV": -5.0, "upper_mark_eV": -1.6}}, "states_at_the_fermi_level_per_eV_per_atom": 0.72, "mean_states_per_eV_per_atom_in_ranges_from_the_fermi_level": {"−1.5 to 0 eV": 0.81, "−0.3 to 0 eV": 0.77, "0 to 0.3 eV": 0.56, "0 to 1.5 eV": 0.6}, "shares_at_the_fermi_level_percent": {"Hf 5d": 52, "Ni 3d": 22, "Pt 5d": 5, "the rest": 21}, "states_at_the_fermi_level_per_eV_per_atom_of_its_element": {"Hf 5d": 0.92, "Ni 3d": 0.39, "Pt 5d": 0.18}}, "structure": {"cell": {"a": 6.876, "c": 3.251}, "sites": [["Hf", "4g", 0.1764, 0.6764, 0], ["Ni", "4h", 0.3758, 0.8758, 0.5], ["Pt", "2b", 0, 0, 0.5]], "relaxed_in": "r²SCAN", "starting_structure": "a calculated one from the Alexandria database"}, "ground_state": {"method": "r²SCAN", "program": "our DFT code", "energy_above_hull_meV_per_atom": 35, "magnetic_order": "none"}, "notes_on_the_results": {"notes": ["Within 1.5 eV of the Fermi level the density of states, per eV and atom and averaged over about 0.1 eV, is highest (1.59) at the lower end of that range. Within 1.5 eV of the Fermi level it is lowest (0.38) at +0.45 eV."]}, "run_times": {"this_property": ["Our DFT code, r²SCAN single point with density of states (10 atoms, 275 k-points, 2,000-point k-mesh for the density of states): 48 s on 16 vCPUs (Intel Xeon)."]}}